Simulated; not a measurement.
{"formula": "KGaH4", "space_group": "Pnma", "property": "point defect", "of": {"defect": "H vacancy", "site": ["H", "8d", 0.0835, 0.0175, 0.8198]}, "method": {"name": "HSE06 supercell at one k-point, with the atoms held where r²SCAN left them after a search in PBEsol, and corrected for its size", "program": "VASP 6.6.1, with our DFT code for the band gap and the permittivities, and pydefect 0.10.1 for the correction", "known_error": "Seven anion vacancies' levels were 0.5 eV from measured ones on average."}, "notes": ["The remaining notes are on the crystal's structure and ground state.", "The gap in r²SCAN is typically 20 to 30% too narrow, by our tests."], "caution": "Some of these results are doubtful; see the notes after them.", "values": {"host_band_gap_eV": 6.24, "stable_charges": [1, 0, -1], "further_charges_may_be_stable": true, "transition_levels": [{"charges": "+1/0", "above_valence_band_eV": 4.03, "below_conduction_band_eV": 2.21}, {"charges": "0/-1", "above_valence_band_eV": 4.33, "below_conduction_band_eV": 1.91}]}, "structure": {"cell": {"a": 8.944, "b": 5.511, "c": 7.213}, "sites": [["K", "4c", 0.1793, 0.25, 0.1651], ["Ga", "4c", 0.0668, 0.25, 0.6905], ["H", "4c", 0.1998, 0.25, 0.546], ["H", "4c", 0.4078, 0.25, 0.904], ["H", "8d", 0.0835, 0.0175, 0.8198]], "relaxed_in": "r²SCAN", "starting_structure": "a measured one, of the deuterated compound, from the Crystallography Open Database"}, "ground_state": {"method": "r²SCAN", "program": "our DFT code", "energy_above_hull_meV_per_atom": 0, "magnetic_order": "none"}, "notes_on_the_results": {"notes": ["Charges from +1 to −1 were calculated, in a supercell of 96 atoms whose images lie 11.5 Å apart. There, at one mean-value k-point, away from Γ, VASP relaxed seven defect structures with PBEsol, and then, with r²SCAN, the best at each charge that the defect held. A relaxation stops, often at its first step in the second functional, once it is predicted to gain under 4 meV more in the first or 8 meV in the second, and that gain is counted. One that runs out of steps may have up to 50 meV left. The size correction (after Kumagai and Oba) uses a static permittivity of 6.0 to 8.2 by axis. Of three sites it is on the one that is lowest at a charge of +1, by 0.04 and 0.06 eV in PBEsol. Its other charges were started only there, and on another site its levels may differ.", "VASP then ran HSE06 on three of the defect's structures and on the perfect cell, with the atoms held. Those are the states that were stable in r²SCAN or might become so, and the hybrid hasn't tested any other charge. The valence-band top is the perfect cell's highest level, moved by r²SCAN's step from its k-point to the true top, and the gap of 6.2 eV is HSE06's by our DFT code.", "As the Fermi level rises through the gap, the defect's charge seems to go from +1 to 0, then −1. (+1/0) lies 4.03 eV above the valence-band top and 2.21 eV below the conduction-band bottom. (0/−1) lies 4.33 eV above the valence-band top and 1.91 eV below the conduction-band bottom.", "Counting from the valence-band top, the study from r²SCAN's energies, in the same gap, has (+1/0) at 3.87 eV; (0/−1) at 4.29 eV.", "At a charge of +1, its nearest Ga (at first 1.59 Å away) moves about 0.9 Å outwards. At a charge of 0, with one unpaired electron and 69% of the atoms' spin on one Ga, its nearest Ga (at first 1.59 Å away) moves about 0.05 Å inwards. At a charge of −1, its nearest Ga (at first 1.59 Å away) moves about 0.25 Å inwards.", "The study in r²SCAN has these doubts, which the hybrid hasn't tested. A separate search, for the crystal's doping limits, found this defect lower, with a formation energy at the valence-band top of 5.29 eV at a charge of −1, though perhaps on another site. So a stable charge or a level may be missing or wrong here.", "HSE06 often makes so wide a gap too narrow, by a few tenths of an eV or, in the widest, by over 2 eV, so levels may lie further from one edge or both than is given, and one just inside the true gap may be missed.", "The remaining notes are on the crystal's structure and ground state.", "An estimate puts this formula's other structure higher. It rests on a stored DFT result in ABINIT's r²SCAN, shifted by a fit to the scale of our DFT code's r²SCAN. Only the shift depends on a structure that a learned potential relaxed."]}, "run_times": {"this_property": ["Our DFT code, r²SCAN single point (24 atoms, 36 k-points): 10 s on 4 vCPUs (AMD EPYC).", "Our DFT code, HSE06 single point with band energies (24 atoms, 16 k-points, bands at 5 k-points): 77 s on 16 vCPUs (AMD EPYC).", "Our DFT code, r²SCAN single point with band energies (24 atoms, 64 k-points, bands at 4 k-points): 13 s on 4 vCPUs (AMD EPYC).", "Our DFT code, r²SCAN DFPT Γ-point phonons, permittivity and Born charges with their ground state (24 atoms, 36 k-points, further k-points of its own for the field's response): 31 s on 16 vCPUs (AMD EPYC).", "pydefect, finite-size charge corrections, 8 runs: 2 to 4 s each on 4 vCPUs, summing to 19 s.", "Its runs, timed or not, include those on the perfect crystal, and the semilocal search for the defect's structures."]}}